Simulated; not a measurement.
{"formula": "Sr3In(BO3)3", "space_group": "R-3", "property": "lattice thermal conductivity", "of": {"temperature_K": 600}, "method": {"name": "the phonons' Boltzmann equation with three-phonon, four-phonon and isotope scattering, and wave-like tunnelling between branches, on forces from r²SCAN", "program": "The DFT code, phono3py 4.13 and FourPhonon 1.3, with our own scripts for the force constants", "known_error": "In our test of r²SCAN near 300 K on 7 crystals with such strongly damped phonons, it was typically a factor of 1.4 from the measured value, and mostly too low."}, "notes": ["The crystal is taken as perfectly ordered, and any mixing of its elements on one kind of site, as in a solid solution, would usually lower the conductivity, and greatly if their masses differ widely.", "The conductivity is a mean over directions, for the perfect lattice as it is at 0 K, whether or not that survives to this temperature.", "The force constants were fitted to the forces in 48 randomly displaced supercells, with Born charges found by perturbation theory with r²SCAN.", "The strongest bonds set the cubic forces' share, which says little of a loosely held atom.", "The carriers' medians are weighted by the heat that each mode carries, and that of the free path needn't be the product of the other two. These medians follow whichever modes still carry the heat, so more scattering can raise them.", "Branches are counted from the lowest at each wavevector.", "The phonons' mesh has 135 wavevectors, and a listed mode's share of the heat is that of all its equivalent wavevectors together. The modes nearest Γ also stand for the longer waves that the mesh misses, so their shares, and those of the lowest frequencies, depend on the mesh. The four-phonon rates are sampled at random, so the lifetime and share of a mode that is scattered mostly that way can be far off.", "Tunnelling between branches is in the conductivity, and is left out of the shares of the heat and of the medians.", "The grains' walls are taken to scatter every phonon. The values by axis within one grain have the bulk crystal's tunnelling.", "An element's sites are numbered in the order in which the structure lists them.", "Wavevectors q are in the reciprocal axes of the conventional cell.", "The remaining notes are on the crystal's structure and ground state.", "The gap in r²SCAN is typically 20 to 30% too narrow, by our tests."], "caution": "Some of these results are doubtful; see the notes after them.", "structure": {"cell": {"a": 12.188, "c": 9.195}, "sites": [["Sr", "18f", 0.0398, 0.4696, 0.3071], ["In", "3a", 0, 0, 0], ["In", "3b", 0, 0, 0.5], ["B", "18f", 0.0566, 0.1944, 0.2348], ["O", "18f", 0.0055, 0.2634, 0.1825], ["O", "18f", 0.0327, 0.8768, 0.1457], ["O", "18f", 0.0518, 0.1711, 0.383]], "relaxed_in": "r²SCAN", "starting_structure": "a calculated one from the Materials Cloud three-dimensional crystals database, as copied in the data set Massive Atomic Diversity"}, "values": {"conductivity_W_per_m_K": 1.2, "conductivity_by_axis_W_per_m_K": {"a": 1.1, "b": 1.1, "c": 1.4}, "isotopically_pure_conductivity_W_per_m_K": 1.2, "conductivity_in_100_nm_grains_W_per_m_K": 1.1, "conductivity_by_axis_within_one_100_nm_grain_W_per_m_K": {"a": 1.0, "b": 1.0, "c": 1.3}, "frequency_below_which_heat_is_carried_in_100_nm_grains_cm-1": {"50%": 54, "90%": 200}, "percent_of_heat_by_the_lowest_three_branches_in_100_nm_grains": 78, "lattice_thermal_diffusivity_mm2_per_s": 0.4, "isochoric_heat_capacity_MJ_per_m3_K": 2.91, "heat_carriers": {"median_free_path_nm": 7.2, "median_speed_km_per_s": 2.9, "median_lifetime_ps": 2.1, "percent_of_heat_capacity_that_carries_half_the_heat": 0.46}, "frequency_below_which_heat_is_carried_cm-1": {"50%": 52, "90%": 172}, "percent_of_heat_by_frequency_cm-1": {"0 to 50": 45, "50 to 100": 38, "100 to 150": 6, "150 to 200": 3, "200 to 250": 2, "250 to 300": 2, "over 300": 5}, "percent_of_heat_by_branch": {"1": 30, "2": 29, "3": 22, "4": 1, "5": 0, "6": 0, "7 to 96": 18}, "modes_that_carry_the_most_heat": [{"branch": 3, "at": "q = (1/3, 0, 0)", "equivalent_wavevectors": 6, "frequency_cm-1": 55, "speed_km_per_s": 4.8, "lifetime_ps": 2.2, "percent_of_heat": 8.0}, {"branch": 2, "at": "q = (1/3, 0, 0)", "equivalent_wavevectors": 6, "frequency_cm-1": 36, "speed_km_per_s": 3.3, "lifetime_ps": 4.0, "percent_of_heat": 6.8}, {"branch": 1, "at": "q = (1/3, 0, 0)", "equivalent_wavevectors": 6, "frequency_cm-1": 28, "speed_km_per_s": 2.7, "lifetime_ps": 5.8, "percent_of_heat": 6.7}, {"branch": 2, "at": "q = (0, 1/3, 1/5)", "equivalent_wavevectors": 6, "frequency_cm-1": 40, "speed_km_per_s": 2.9, "lifetime_ps": 4.9, "percent_of_heat": 5.2}, {"branch": 1, "at": "q = (0, 1/3, 1/5)", "equivalent_wavevectors": 6, "frequency_cm-1": 37, "speed_km_per_s": 3.0, "lifetime_ps": 4.5, "percent_of_heat": 4.8}, {"branch": 3, "at": "q = (0, 0, 1/5)", "equivalent_wavevectors": 2, "frequency_cm-1": 47, "speed_km_per_s": 6.2, "lifetime_ps": 3.5, "percent_of_heat": 4.6}, {"branch": 3, "at": "q = (1/3, 0, 1/5)", "equivalent_wavevectors": 6, "frequency_cm-1": 69, "speed_km_per_s": 4.7, "lifetime_ps": 1.4, "percent_of_heat": 3.7}, {"branch": 3, "at": "q = (0, 1/3, 1/5)", "equivalent_wavevectors": 6, "frequency_cm-1": 71, "speed_km_per_s": 5.1, "lifetime_ps": 1.2, "percent_of_heat": 3.6}], "heat_capacity_weighted_anharmonic_linewidth_percent_of_frequency": 6.9, "that_linewidth_without_four_phonon_scattering_percent": 4.3, "cubic_forces_at_classical_thermal_displacements_percent_of_harmonic": 19, "four_phonon_percent_of_heat_carrying_phonons_scattering": 21, "tunnelling_percent_of_conductivity": 48}, "ground_state": {"method": "r²SCAN", "program": "dft", "energy_above_hull_meV_per_atom": 0, "magnetic_order": "none"}, "notes_on_the_results": {"notes": ["The conductivity would be 16% higher without four-phonon scattering, and unchanged in the relaxation-time approximation.", "Our own correction for the longest sound waves, which phono3py's mesh samples poorly, gives 11% of the conductivity.", "Tunnelling isn't calculated again for the mean values without four-phonon scattering, with one isotope of each element and in grains, but is held at 0.56 W/(m K).", "By the fitted force constants, the lowest optical mode at Γ is 96 cm⁻¹, moving the atoms mostly perpendicular to c, with 83% of its kinetic energy on Sr and 10% on In; and the lowest mode of the waves that double the cell, at q = (1/2, 0, 1/2), is 62 cm⁻¹, with 60% of its kinetic energy on Sr, 20% on O (11% on O3) and 17% on In (17% on In2).", "At 600 K its phonons are strongly damped. Heat then also shifts their frequencies, which is left out, and can change the value by a third or more.", "A separate calculation of its harmonic spectrum, by frozen waves, found no imaginary mode at its own wavevectors."]}, "run_times": {"this_property": ["Drawing of randomly displaced supercells: 4 s on 4 vCPUs (AMD EPYC).", "r²SCAN single point, 50 runs: from 11 s (96 atoms, 4 k-points) to 1.8 min (160 atoms, 2×2×2 k-mesh) on 16 vCPUs, summing to 16 min.", "r²SCAN single point, 2 runs (96 atoms, 2 k-points): 23 s each on 4 vCPUs (AMD EPYC).", "r²SCAN DFPT permittivity and Born charges with their ground state (32 atoms, 3×3×3 k-mesh, further k-points of its own for the field's response): 15 s on 16 vCPUs (AMD EPYC).", "phono3py and FourPhonon, phonon Boltzmann transport with three-phonon scattering and randomly sampled four-phonon processes, after a fit of force constants to given forces (32 atoms, 135 three-phonon q-points): 6.0 min on 16 vCPUs (AMD EPYC).", "Together these used 6.1 vCPU-hours."]}}